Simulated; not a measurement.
{"step": "CH3CCH* → CH3CC* + H*", "face": "Mo(321)", "about": "Part of a network of reactions for the thermal atomic layer deposition of Mo on itself. The slab was cut from the crystal at rev-vdW-DF2's lattice (a = 3.149 Å), and is 8.2 Å thick, with its lowest 45% of atoms held. It has narrow (110) terraces, between close-packed steps. In rev-vdW-DF2's tests of this slab with Cl, CO and an adatom, a finer k-mesh than the energies' moved an energy of adsorption by up to 0.02 eV (0.9%), a wider cell (where the site was the same) by 0.010 eV (0.5%), and more held layers by 0.007 eV (0.4%), where the percentages are of those energies' mean size.", "method": "Plane-wave PAW DFT in our DFT code. rev-vdW-DF2 made the structures and vibrations, from starts that learned potentials proposed, and r²SCAN+rVV10, optB88-vdW and RPBE are single points on those structures. optB88-vdW is close kin to rev-vdW-DF2, so their agreement shows little, and RPBE has no dispersion, so it binds large fragments too weakly. A star marks what is adsorbed. Each fragment is alone in its cell on a clean face, where a film that grows is crowded and rough. Energies are electronic, with no zero-point energy unless they say so. The slab is Mo66, with its lowest 30 atoms held, in a cell of 1.11 nm² by 25 Å, with a dipole correction. Its k-mesh is 2×2 shifted for structures and 3×3 for energies, which are extrapolated from a Gaussian smearing of 0.2 eV. Each energy had a search for lower electronic states. rev-vdW-DF2's also tested for a magnet, and the other methods have spin only where it found one. Wavenumbers are with the slab held still, so by the reduced mass the stretch of a bond to one of its atoms is too low, by up to about half where that atom is much the lighter. Reactants and products are each at their lowest found, and apart, from runs that aren't among those timed here. Free molecules and solids were relaxed in rev-vdW-DF2 too, in cells and meshes of their own, and each method has one cutoff for them and the slab. Atoms count as bonded within 1.22 times the sum of their covalent radii plus 0.1 Å, and hollows of different stacking aren't told apart.", "search": "The learned potential PET-MAD began 18 scans and 40 guesses with the bonds half made, and refined the lowest, which it also tried at 24 other places. Another learned potential climbed from 32 copies of the lowest tops. DFT tried 2 of the lowest paths, and a lower one may exist. Moves between sites and conformers are taken to be faster than the step. One calculator jumped between all these structures, which is the likely cause of any warning on its trajectory's energy.", "known_errors": ["Against 15 barriers of small molecules on Ru, Rh, Ir and NiAl, derived from measurements (three are those of functionals that match molecular beams, one of them RPBE), the mean absolute error was 0.41 eV (46% of the mean size) in rev-vdW-DF2, 0.50 (55%) in r²SCAN+rVV10, 0.35 (39%) in optB88-vdW and 0.16 (18%) in RPBE. On average rev-vdW-DF2 put the 7 from the gas 0.56 eV (77%) too low, the 5 splittings on the surface 0.29 eV (31%) too low and the 3 recombinations 0.28 eV (22%) too high. In rev-vdW-DF2, 29 differences between them of over 0.2 eV (0.87 on average) were 58% off, and 86% had the right sign. So rev-vdW-DF2 missed our pass mark (0.2 eV and 25%, with differences under 50% off and 85% right in sign). RPBE met it. Trends between faces are barely tested. No measured case had a halogen, a precursor or a large ligand, or was on Mo or a silicide.", "A random 162 steps were searched again on PET-MAD alone, about three times as hard and from another seed. In rev-vdW-DF2 its top was over 0.1 eV lower (about 14% of a typical barrier) in 24, and that much higher in 11. Only 10 of the lower ones were converged saddles that lead to the products, and those were at most 0.5 eV lower.", "As a test of the program alone, VASP made r²SCAN+rVV10 single points on the same structures for 1099 steps of smaller fragments without spin. Its barriers differed from our DFT code's by a mean 0.004 eV (0.6% of their mean size), and by at most 0.03."], "outcome": "The top is a saddle that was converged on DFT's forces, with a negative curvature along its mode. DFT relaxations from its two sides gave the structures before and after it. Those could stop at 0.05 eV/Å, so either may be a shelf and no true minimum.", "top_above_the_reactants_eV": {"rev-vdW-DF2": 0.65, "r²SCAN+rVV10": 0.71, "optB88-vdW": 0.74, "RPBE": 0.91, "range": "0.26 eV, 35% of their mean size (0.09 eV without RPBE)"}, "top_above_the_free_molecule_eV": {"rev-vdW-DF2": -3.08, "r²SCAN+rVV10": -3.36, "optB88-vdW": -2.85, "RPBE": -1.92, "range": "1.44 eV, 51% of their mean size (0.51 eV without RPBE)", "signs": "agree"}, "reaction_energy_eV": {"rev-vdW-DF2": -0.33, "r²SCAN+rVV10": -0.4, "optB88-vdW": -0.29, "RPBE": -0.18, "range": "0.22 eV, 73% of their mean size (0.11 eV without RPBE)", "signs": "agree"}, "rates": {"about": "By transition-state theory, at kT/h over the highest in free energy of the top and the two sides, with no tunnelling, diffusion or count of equivalent paths. Where two fragments meet, a constant is per site, and is to be multiplied by both coverages. The adsorbate's atoms vibrate harmonically on a rigid slab, with imaginary modes and those under 50 cm⁻¹ raised to that, which understates the entropy of what is loosely bound.", "°C": [200, 300, 400], "forward": {"rev-vdW-DF2_zero_point_change_to_the_top_eV": -0.15, "rev-vdW-DF2_prefactor_over_the_top_at_300_°C_per_s": "8.9e+12", "log10_rate_constant_per_s": {"rev-vdW-DF2": [7.6, 8.6, 9.3], "r²SCAN+rVV10": [7.0, 8.1, 8.8], "optB88-vdW": [6.6, 7.7, 8.6], "RPBE": [4.8, 6.3, 7.3], "range": [2.8, 2.3, 2.0], "range_without_RPBE": [1.0, 0.9, 0.7]}}, "backward": {"rev-vdW-DF2_zero_point_change_to_the_top_eV": -0.03, "rev-vdW-DF2_prefactor_over_the_top_at_300_°C_per_s": "6.9e+12", "log10_rate_constant_per_s": {"rev-vdW-DF2": [2.6, 4.5, 5.7], "r²SCAN+rVV10": [1.3, 3.3, 4.8], "optB88-vdW": [2.1, 4.0, 5.4], "RPBE": [1.5, 3.5, 4.9], "range": [1.3, 1.2, 0.9], "range_without_RPBE": [1.3, 1.2, 0.9]}}, "from_the_gas": {"about": "Of an ideal gas that is trapped at every collision, and then either leaves or takes this step, on 15 sites a nm².", "collisions_per_site_and_s_at_10_Pa": [13000.0, 12000.0, 11000.0], "log10_chance_per_collision": {"rev-vdW-DF2": [0.0, 0.0, 0.0], "r²SCAN+rVV10": [0.0, 0.0, 0.0], "optB88-vdW": [0.0, 0.0, 0.0], "RPBE": [0.0, 0.0, 0.0], "range": [0.0, 0.0, 0.0], "range_without_RPBE": [0.0, 0.0, 0.0]}}}, "in_rev-vdW-DF2": {"apart": {"CH3CCH*": "C to 3 Mo (×2)", "CH3CC*": "C to 4 Mo; C to 3 Mo", "H*": "H to 2 Mo"}, "along_the_path": {"before": {"eV_against_the_top_on_the_structures_mesh": -0.5, "parting_C1–H2_Å": 1.14, "bonded": "C to 4 Mo; C to 3 Mo"}, "top": {"eV_against_the_top_on_the_structures_mesh": 0.0, "parting_C1–H2_Å": 1.52, "bonded": "C to 4 Mo; H to 1 Mo; C to 3 Mo"}, "after": {"eV_against_the_top_on_the_structures_mesh": -0.95, "parting_C1–H2_Å": 2.76, "bonded": "C to 4 Mo; H to 2 Mo; C to 3 Mo"}}, "at_the_top": {"bonds_to_the_slab_Å": {"C1–Mo(s)": [2.17, 2.2, 2.21, 2.37], "H2–Mo(s)": [1.81], "C3–Mo(s)": [2.21, 2.23, 2.35]}, "own_bonds_Å": {"C1–C3": 1.42, "C3–C4": 1.51, "C4–H5": 1.11, "C4–H6": 1.11, "C4–H7": 1.1}, "bader_charge_e": -1.44, "bader_charges_e": {"C1": -0.74, "H2": -0.18, "C3": -0.56, "C4": 0.01, "H5": -0.0, "H6": 0.0, "H7": 0.03}, "work_function_eV": {"clean": 4.45, "with_it": 4.32}, "d_band_centre_of_the_bonded_atoms_when_clean_eV": -0.21, "largest_move_of_a_slab_atom_Å": 0.13, "wavenumbers_cm-1": "1006i 133 141 211 273 333 363 434 505 672 896 956 1026 1219 1335 1380 1403 1649 2850 2907 2965", "structure_Å": "C1 0.00 0.00 0.23; H2 -0.94 -0.56 1.29; C3 -0.10 1.39 0.53; C4 -0.62 1.90 1.86; H5 -0.82 2.99 1.85; H6 -1.58 1.40 2.12; H7 0.12 1.70 2.66; Mo(s) 0.92 -1.13 -1.43; Mo(s) -1.18 0.78 -1.46; Mo(s) 1.78 1.28 -0.66; Mo(s) -1.12 -1.84 0.02; Mo(s) -0.16 3.23 -0.69"}}, "notes": ["No barrier was sought between the gas and its adsorbed state."], "run_times": ["a search for a fragment's poses with the learned potential PET-MAD (73 atoms): 431 s on 16 vCPUs (Intel Xeon).", "a search for a step's saddles with the learned potential PET-MAD (73 atoms): 978 s on 16 vCPUs (Intel Xeon).", "rev-vdW-DF2 search for a saddle and its ends in our DFT code, with the learned potential PET-MAD choosing the steps (73 atoms): 483 s on 16 vCPUs (AMD EPYC).", "rev-vdW-DF2 relaxation of a slab in our DFT code (66 atoms): 29 s on 16 vCPUs (AMD EPYC).", "rev-vdW-DF2 single point on a slab in our DFT code, with a search for lower electronic states, 3 runs (66 to 73 atoms): 16 to 328 s each on 16 vCPUs (AMD EPYC).", "r²SCAN+rVV10 single point on a slab in our DFT code, with a search for lower electronic states, 2 runs (66 to 73 atoms): 117 to 240 s each on 16 vCPUs (AMD EPYC).", "optB88-vdW single point on a slab in our DFT code, with a search for lower electronic states, 2 runs (66 to 73 atoms): 36 to 72 s each on 16 vCPUs (AMD EPYC, Intel Xeon).", "RPBE single point on a slab in our DFT code, with a search for lower electronic states, 2 runs (66 to 73 atoms): 34 to 48 s each on 16 vCPUs (AMD EPYC).", "searches for saddles and their ends with a learned potential, and not DFT (73 atoms): 31 s on one shared H100.", "rev-vdW-DF2 force constants of an adsorbate by finite differences in our DFT code, 2 runs (73 atoms): 494 to 516 s each on 16 vCPUs (AMD EPYC, Intel Xeon)."]}